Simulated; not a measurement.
{"subject": "Diffusion of one Ni adatom at a B step (with a triangular microfacet) of Ag(111)", "series": ["Adatoms at a B step (with a triangular microfacet) of Ag(111), in which the adatom changes", "Ni adatoms at a B step (with a triangular microfacet) of metals' close-packed faces, in which the substrate's metal changes"], "substrate": "The cell has Ag₉₆ and one adatom, in 11.53 × 13.52 Å at 90°, and is 25.5 Å high. It was cut from the fcc crystal (a = 4.077 Å in r²SCAN+rVV10), with close-packed rows along x, and its lowest 48 atoms are held. The slab is the vicinal (3 3 2) face, whose straight steps have no kinks and lie only five or six rows apart. The clean slab was relaxed in each semilocal method, also from one random shake, which found nothing lower by over 0.02 eV. No other reconstruction was tried, whatever the real face does.", "method": {"r²SCAN+rVV10": "Plane-wave PAW in the DFT code, with a cutoff of 510 eV (the middle of a smooth one), 3 × 3 k-points centred on Γ, Gaussian smearing of 0.15 eV extrapolated to zero, and a dipole correction. Spin is collinear, with a free moment. Each site and saddle is converged to 0.03 eV/Å on DFT's own forces, and each saddle's DFT curvature along its path is negative or nearly zero, unless a doubt says otherwise. Forces had an SCF tolerance of 1e-6 eV an atom, which is looser than the default. Each energy had the default, and the program's search for lower electronic states.", "PBEsol": "Converged in the same way at its own lattice constant (-0.6%), with a cutoff of 420 eV. Its points began at r²SCAN+rVV10's, and it had no search of its own for other sites or paths.", "RPBE": "Converged in the same way at its own lattice constant (+3.3%), with a cutoff of 420 eV. Its points began at r²SCAN+rVV10's, and it had no search of its own for other sites or paths.", "search": "The learned potential PET-OMat-S v1.0.0, corrected to this case's 28 r²SCAN+rVV10 points, proposed the structures. From 18 unlike places it found 5 sites and traced 4 paths between sites, and 3 exchanges with one surface atom, of which DFT followed the lowest if it came within about 0.6 eV of the hops. Every energy here is DFT's, but which sites a saddle joins, and the stability of each point in other directions, rest on that corrected potential.", "left_out": "The energies have no zero-point or thermal part, and no spin–orbit coupling. The cell is neutral, and the surface has no defects but those named."}, "known_errors": ["Against 5 measured barriers along steps, r²SCAN+rVV10's median error is 35% (0.27 eV), and against 10 measured Ehrlich–Schwoebel barriers it is 0.15 eV (120% of their mean size), with 0.68 eV the worst. PBEsol's are 39% and 136%, and RPBE's 30% and 98%. Always guessing the median measured value would err by 18% and 0.05 eV (44%), so both miss our marks. It was noticed afterwards that one measured descent probably counts from a trap at the step's brink. Counted so, r²SCAN+rVV10's median error falls to 0.10 eV (85%), which still misses. Real steps have kinks, at which descent can be easier. On flat faces, mostly of metals, r²SCAN+rVV10's barriers have a median error of 26% against 87 measurements, which misses our mark of 20%.", "Against 26 measured adsorption energies of metal atoms, nearly all on metals, r²SCAN+rVV10's median error is 26% (0.53 eV; always guessing the measured median gives 15%), and it binds too strongly in 21. That misses our mark of 10%.", "A harder search from other starts, begun on another potential, was made for 7 random cases of this sort (1 slower one had not ended, and may do worse). It changed none of 27 barriers by over 0.03 eV, and 1 more had a value in only one of the searches. Rearranged structures are only met by chance, and it met one over 0.1 eV below the usual search's lowest in none of those cases.", "In 4 random cases at steps, one more layer with a finer k-mesh and more vacuum changed barriers by a mean of 0.02 eV (4% of their mean size) and at most 0.05 eV, and adsorption energies by a mean of 0.01 eV (1% or less of their mean size) and at most 0.01 eV. It changed one case's Ehrlich–Schwoebel barriers by more, from +0.09 to -0.06 eV by a hop, and from -0.07 to -0.16 by exchange. Wider terraces weren't tried. "], "meanings": "An adsorption energy is from the clean slab and the free atom, and is negative where the atom binds. The terrace's hop runs along the step, between the first and second rows behind the edge's own. A barrier for descending counts from the lowest site at the brink, or from the terrace's if the brink has none. An Ehrlich–Schwoebel barrier is the descent's saddle less that of the terrace's hop. In an exchange the adatom takes the place of an atom of the edge, and pushes it out to the step's foot. Exchange on the terrace and along the foot isn't covered, though on some (100) faces it is the terrace's easier move.", "energies_eV": {"barrier for hopping on the terrace": {"r²SCAN+rVV10": 0.066, "PBEsol": 0.072, "RPBE": 0.048}, "barrier for hopping along the step's foot": {"r²SCAN+rVV10": 0.313, "PBEsol": 0.374, "RPBE": 0.281}, "barrier for descending by a hop": {"r²SCAN+rVV10": 0.421, "PBEsol": 0.632, "RPBE": 0.424}, "Ehrlich–Schwoebel barrier, by a hop": {"r²SCAN+rVV10": 0.358, "PBEsol": 0.558, "RPBE": 0.348}, "barrier for descending by exchange": {"r²SCAN+rVV10": 0.082, "PBEsol": 0.075, "RPBE": 0.043}, "Ehrlich–Schwoebel barrier, by exchange": {"r²SCAN+rVV10": 0.02, "PBEsol": 0.0, "RPBE": -0.032}, "energy at the step's foot, from the terrace": {"r²SCAN+rVV10": -0.666, "PBEsol": -0.786, "RPBE": -0.563}, "adsorption energy at the step's foot": {"r²SCAN+rVV10": -3.314, "PBEsol": -3.894, "RPBE": -2.672}}, "agreement_between_methods": ["The barrier for hopping along the step's foot spans 0.093 eV among these 3 methods, or 29% of their mean size.", "The adsorption energy at the step's foot spans 1.222 eV among these 3 methods, or 37% of their mean size.", "Of descent by a hop and descent by exchange, descent by exchange is lower in r²SCAN+rVV10, PBEsol and RPBE."], "rates_per_second": {"about": "At 25, 100, 250 and 400 °C, for crossing one copy of that saddle from the site that its barrier counts from, by transition-state theory with no tunnelling or recrossing. Every method takes r²SCAN+rVV10's prefactors, which treat the adatom alone, on a held slab, as a quantum harmonic oscillator. The prefactors haven't been checked against measurements, and an error of 0.1 eV in a barrier changes a rate 49-fold at 25 °C and 5.6-fold at 400 °C.", "hopping on the terrace": {"prefactor": "2.1e12, 2.1e12, 2.1e12, 2.1e12 (from vibrations of 2.8, 2.9 and 5.2 THz at the site, and 3.9 and 5.3 THz across the saddle)", "note": "The barrier is under 3 kT from 25 °C in r²SCAN+rVV10, PBEsol and RPBE. The motion is then no longer by separate hops, and the rate is only a scale.", "r²SCAN+rVV10": "1.6e11, 2.7e11, 4.8e11, 6.7e11", "PBEsol": "1.3e11, 2.2e11, 4.2e11, 6.0e11", "RPBE": "3.2e11, 4.7e11, 7.2e11, 9.1e11", "fastest_over_slowest": "2.5, 2.1, 1.7, 1.5"}, "hopping along the step's foot": {"prefactor": "2.3e12, 2.3e12, 2.3e12, 2.3e12 (from vibrations of 2.7, 4.2 and 4.9 THz at the site, and 4.3 and 5.7 THz across the saddle)", "r²SCAN+rVV10": "1.2e7, 1.4e8, 2.2e9, 1.0e10", "PBEsol": "1.1e6, 2.0e7, 5.7e8, 3.6e9", "RPBE": "4.1e7, 3.7e8, 4.5e9, 1.8e10", "fastest_over_slowest": "37, 18, 7.9, 5"}, "descending by a hop": {"prefactor": "2.3e12, 2.3e12, 2.3e12, 2.3e12 (from vibrations of 2.8, 2.9 and 5.2 THz at the site, and 3.6 and 5.2 THz across the saddle)", "r²SCAN+rVV10": "1.8e5, 4.8e6, 2.0e8, 1.6e9", "PBEsol": "4.8e1, 6.7e3, 1.9e6, 4.3e7", "RPBE": "1.6e5, 4.3e6, 1.9e8, 1.5e9", "fastest_over_slowest": "3.7e3, 7.1e2, 1.1e2, 38"}, "descending by exchange": {"prefactor": "2.1e12, 2.1e12, 2.1e12, 2.1e12 (assumed to be that for hopping on the terrace, so these rates may be tenfold off or more)", "note": "The barrier is under 3 kT from 25 °C in PBEsol and RPBE, and from 100 °C in r²SCAN+rVV10. The motion is then no longer by separate hops, and the rate is only a scale.", "r²SCAN+rVV10": "8.6e10, 1.6e11, 3.4e11, 5.1e11", "PBEsol": "1.1e11, 2.0e11, 4.0e11, 5.7e11", "RPBE": "3.9e11, 5.5e11, 8.1e11, 1.0e12", "fastest_over_slowest": "4.6, 3.4, 2.4, 2"}}, "sites_and_saddles_in_r²SCAN+rVV10": {"terrace site": {"nearest_neighbours_A": "2 Ag at 2.53, 1 Ag at 2.54", "distance_beyond_the_edge's_row_A": -3.25, "height_over_the_edge's_row_A": 1.96, "most_displaced_atom_of_the_slab": "Ag, by 0.05 Å", "adatom's_Bader_charge_e": 0.12, "adatom's_Hirshfeld_moment_muB": 1.12, "cell's_moment_muB": 1.14, "change_in_the_work_function_eV": -0.13, "atoms_around_the_adatom_A": "Ni 0.00 0.00 0.00; Ag -1.47 1.14 -1.71; Ag 0.02 -1.36 -2.14; Ag 1.50 1.13 -1.71; Ag 0.02 3.51 -1.34; Ag -2.85 -1.31 -2.11; Ag 2.90 -1.32 -2.11"}, "saddle on the terrace": {"energy_over_the_terrace_site_eV": 0.066, "nearest_neighbours_A": "2 Ag at 2.47, 1 Ag at 2.92, 1 Ag at 2.94", "distance_beyond_the_edge's_row_A": -3.67, "height_over_the_edge's_row_A": 1.92, "most_displaced_atom_of_the_slab": "Ag, by 0.19 Å", "adatom's_Bader_charge_e": 0.12, "adatom's_Hirshfeld_moment_muB": 1.13, "cell's_moment_muB": 1.14, "change_in_the_work_function_eV": -0.12, "adatom's_rough_share_of_the_motion_along_the_path": 0.97, "atoms_around_the_adatom_A": "Ni 0.00 0.00 0.00; Ag 0.81 -0.99 -2.12; Ag -0.78 1.66 -1.66; Ag -2.05 -0.87 -1.89; Ag 2.08 1.46 -1.47; Ag -0.69 -3.36 -2.44; Ag 0.73 3.98 -1.24; Ag -3.62 1.55 -1.58"}, "site at the brink": {"energy_over_the_terrace_site_eV": 0.003, "nearest_neighbours_A": "3 Ag at 2.53", "distance_beyond_the_edge's_row_A": -1.55, "height_over_the_edge's_row_A": 1.93, "most_displaced_atom_of_the_slab": "Ag, by 0.05 Å", "adatom's_Bader_charge_e": 0.11, "adatom's_Hirshfeld_moment_muB": 1.11, "cell's_moment_muB": 1.1, "change_in_the_work_function_eV": -0.12, "atoms_around_the_adatom_A": "Ni 0.00 0.00 0.00; Ag -0.01 1.92 -1.64; Ag 1.47 -0.58 -1.98; Ag -1.48 -0.58 -1.97; Ag 2.86 1.84 -1.61; Ag -2.88 1.85 -1.61; Ag -0.01 -2.99 -2.38"}, "saddle of the descent by a hop": {"energy_over_the_terrace_site_eV": 0.424, "nearest_neighbours_A": "2 Ag at 2.48", "distance_beyond_the_edge's_row_A": 1.1, "height_over_the_edge's_row_A": 1.67, "most_displaced_atom_of_the_slab": "Ag, by 0.05 Å", "adatom's_Bader_charge_e": 0.08, "adatom's_Hirshfeld_moment_muB": 1.22, "cell's_moment_muB": 1.18, "change_in_the_work_function_eV": -0.1, "adatom's_rough_share_of_the_motion_along_the_path": 0.97, "atoms_around_the_adatom_A": "Ni 0.00 0.00 0.00; Ag -1.49 -0.79 -1.83; Ag 1.49 -0.79 -1.83; Ag 0.00 -3.21 -2.18; Ag 0.00 0.58 -3.84; Ag 4.33 -0.80 -1.84; Ag -4.33 -0.80 -1.84; Ag 1.44 3.00 -3.44; Ag -1.44 3.00 -3.44"}, "saddle of the descent by exchange": {"energy_over_the_terrace_site_eV": 0.085, "nearest_neighbours_A": "1 Ag at 2.46, 1 Ag at 2.48, 1 Ag at 2.65, 1 Ag at 2.85", "distance_beyond_the_edge's_row_A": -0.99, "height_over_the_edge's_row_A": 1.58, "most_displaced_atom_of_the_slab": "Ag, by 0.76 Å", "adatom's_Bader_charge_e": 0.11, "adatom's_Hirshfeld_moment_muB": 1.09, "cell's_moment_muB": 1.09, "change_in_the_work_function_eV": -0.04, "adatom's_rough_share_of_the_motion_along_the_path": 0.3, "atoms_around_the_adatom_A": "Ni 0.00 0.00 0.00; Ag -0.52 2.00 -1.34; Ag 1.10 -1.32 -1.78; Ag -1.77 -1.11 -1.63; Ag 2.25 1.18 -1.30; Ag -3.27 1.29 -1.37; Ag -0.40 0.17 -3.83"}, "site at the step's foot": {"energy_over_the_terrace_site_eV": -0.666, "nearest_neighbours_A": "1 Ag at 2.51, 1 Ag at 2.64, 1 Ag at 2.65, 1 Ag at 2.66, 1 Ag at 2.67", "distance_beyond_the_edge's_row_A": 2.31, "height_over_the_edge's_row_A": -0.29, "most_displaced_atom_of_the_slab": "Ag, by 0.18 Å", "adatom's_Bader_charge_e": 0.12, "adatom's_Hirshfeld_moment_muB": 1.05, "cell's_moment_muB": 1.04, "change_in_the_work_function_eV": 0.01, "atoms_around_the_adatom_A": "Ni 0.00 0.00 0.00; Ag 0.01 -1.02 -2.29; Ag -1.43 1.47 -1.67; Ag 1.44 1.46 -1.67; Ag -1.42 -2.25 -0.09; Ag 1.43 -2.25 -0.09; Ag -2.88 -0.95 -2.13; Ag 2.90 -0.95 -2.13; Ag 0.01 3.90 -1.30"}, "saddle along the step's foot": {"energy_over_the_terrace_site_eV": -0.353, "nearest_neighbours_A": "2 Ag at 2.48, 1 Ag at 2.66, 1 Ag at 2.67", "distance_beyond_the_edge's_row_A": 2.24, "height_over_the_edge's_row_A": -0.28, "most_displaced_atom_of_the_slab": "Ag, by 0.25 Å", "adatom's_Bader_charge_e": 0.14, "adatom's_Hirshfeld_moment_muB": 1.06, "cell's_moment_muB": 1.04, "change_in_the_work_function_eV": 0.0, "adatom's_rough_share_of_the_motion_along_the_path": 0.82, "atoms_around_the_adatom_A": "Ni 0.00 0.00 0.00; Ag -0.02 -2.48 -0.02; Ag -0.02 1.67 -1.83; Ag 1.41 -0.88 -2.08; Ag -1.44 -0.88 -2.07; Ag 2.83 -2.25 -0.08; Ag -2.87 -2.25 -0.07; Ag 2.85 1.54 -1.69; Ag -2.89 1.54 -1.69"}}, "clean_surface": {"work_function_eV": {"r²SCAN+rVV10": 4.37, "PBEsol": 4.46, "RPBE": 4.12}}, "free_atom": {"moment_muB": {"r²SCAN+rVV10": 2.0, "PBEsol": 2.0, "RPBE": 2.0}}, "run_times": ["r²SCAN+rVV10 relaxation of a bulk metal in the DFT code (1 atoms): 8 s on 8 vCPUs (AMD EPYC).", "r²SCAN+rVV10 relaxation of a clean slab (96 atoms): 615 s on 16 vCPUs (AMD EPYC).", "search for sites and paths on the learned potential PET-OMat-S v1.0.0 (97 atoms): 200 s on 8 vCPUs (AMD EPYC).", "r²SCAN+rVV10 single points that steer the search in the DFT code, 7 runs (97 atoms): 37 to 67 s each on one H100.", "search for sites and paths on the learned potential PET-OMat-S v1.0.0, corrected to the DFT points so far, 3 runs (97 atoms): 213 to 257 s each on 8 vCPUs (AMD EPYC, Intel Xeon).", "r²SCAN+rVV10 points that settle a minimum, and its search for lower states, in the DFT code, 4 runs (97 atoms): 67 to 116 s each on one H100.", "r²SCAN+rVV10 points that settle a saddle, and its search for lower states, in the DFT code, 4 runs (97 atoms): 101 to 171 s each on one H100.", "r²SCAN+rVV10 single point of a clean slab, with the search for lower states, in the DFT code (96 atoms): 1,608 s on 16 vCPUs (AMD EPYC 9755).", "r²SCAN+rVV10 states of a free atom in the DFT code (1 atoms): 150 s on 8 vCPUs (AMD EPYC).", "r²SCAN+rVV10 single points for the adatom's vibrations in the DFT code, 6 runs (97 atoms): 114 to 221 s each on one H100.", "PBEsol relaxation of a bulk metal in the DFT code (1 atoms): 8 s on 8 vCPUs (AMD EPYC).", "PBEsol relaxation of a clean slab, 2 runs (96 atoms): 49 to 337 s each on 16 vCPUs (AMD EPYC).", "PBEsol single point of a clean slab, with the search for lower states, in the DFT code (96 atoms): 371 s on 16 vCPUs (AMD EPYC).", "PBEsol states of a free atom in the DFT code (1 atoms): 58 s on 8 vCPUs (AMD EPYC).", "PBEsol points that settle a minimum, and its search for lower states, in the DFT code, 3 runs (97 atoms): 34 to 37 s each on one H100.", "PBEsol points that settle a saddle, and its search for lower states, in the DFT code, 4 runs (97 atoms): 39 to 84 s each on one H100.", "RPBE relaxation of a bulk metal in the DFT code (1 atoms): 8 s on 8 vCPUs (AMD EPYC).", "RPBE relaxation of a clean slab, 2 runs (96 atoms): 40 to 499 s each on 16 vCPUs (AMD EPYC).", "RPBE single point of a clean slab, with the search for lower states, in the DFT code (96 atoms): 484 s on 16 vCPUs (AMD EPYC).", "RPBE states of a free atom in the DFT code (1 atoms): 18 s on 8 vCPUs (AMD EPYC).", "RPBE points that settle a minimum, and its search for lower states, in the DFT code, 3 runs (97 atoms): 37 to 42 s each on one H100.", "RPBE points that settle a saddle, and its search for lower states, in the DFT code, 4 runs (97 atoms): 46 to 74 s each on one H100."]}